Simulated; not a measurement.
{"formula": "MgPt6Sb", "space_group": "P4/mmm", "property": "Mössbauer parameters", "of": {"nucleus": "121Sb"}, "method": {"name": "r²SCAN", "program": "dft", "known_error": "In our tests its isomer shifts missed 16 measured ones by 0.5 mm/s on average, and its quadrupole couplings missed 83 measured ones of various elements, three of them Sb's, by 10% in the median."}, "notes": ["The parameters are for atoms at rest. Velocities are for the γ ray of 37.13 keV. The coupling is eQVzz, for the ground level's tabulated quadrupole moment Q of −543 mb (Stone, IAEA, INDC(NDS)-0833, 2021).", "The isomer shift is against InSb, from the density at the nucleus by a straight line that is fitted to the measured shifts of 16 sites. In our tests that line put InSb itself at +0.47 mm/s, and not at zero. How well it ranks similar crystals hasn't been tested.", "Spin–orbit coupling is left out, which can move the gradients at and beside Pt and Sb. In our tests it moved some heavy elements' by next to nothing, and Bi's in Bi₂Se₃ by over half."], "caution": "Some of these results are doubtful; see the notes after them.", "structure": {"cell": {"a": 5.619, "c": 4.003}, "sites": [["Mg", "1a", 0, 0, 0], ["Pt", "2f", 0, 0.5, 0], ["Pt", "4k", 0.2454, 0.2454, 0.5], ["Sb", "1c", 0.5, 0.5, 0]], "relaxed_in": "r²SCAN", "starting_structure": "a guess, made by putting other elements into another crystal's structure, and relaxing or resizing it with learned potentials"}, "values": {"sites": {"Sb": {"isomer_shift_mm_per_s": 0.81, "quadrupole_coupling_mm_per_s": 0.16, "Vzz_1e21_V_per_m2": -0.36, "asymmetry": 0, "Vzz_axis": "along c"}}}, "ground_state": {"method": "r²SCAN", "program": "dft", "energy_above_hull_meV_per_atom": 29, "magnetic_order": "none"}, "notes_on_the_results": {"notes": ["At Sb, a coarser mesh of k-points changes the quadrupole coupling by 0.03 mm/s.", "By Löwdin's projections, Sb's valence shell holds 1.68 s and 3.09 p electrons, of which the p orbital along the axis of Vzz holds 1.03 electrons, and the two across it 1.03 each on average. These counts move charge from anions to cations, so they compare only between sites with like neighbours, and to about 0.03 electron. In our tests an imbalance of under 0.2 electron followed the gradient poorly. In a few test crystals an s electron was worth about −19 mm/s of shift, and a p electron +1."]}, "run_times": {"this_property": ["r²SCAN single point with electric field gradients (8 atoms, 3,146 k-points): 27 s on 16 vCPUs (Intel Xeon).", "r²SCAN single point with electric field gradients (8 atoms, 1,408 k-points): 50 s on 4 vCPUs (Intel Xeon).", "r²SCAN single point (8 atoms, 686 k-points): 39 s on 4 vCPUs (Intel Xeon).", "Together these used 13 vCPU-minutes."]}}